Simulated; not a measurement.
{"formula": "Hf7Sb2As2", "space_group": "Imm2", "property": "optical response and colour of a metal", "method": {"name": "r²SCAN", "program": "dft", "known_error": "In our tests on 21 metals, its reflectance near 633 nm missed the measured one by 4 percentage points in the median, but by 19 to 28 in copper, TiN and AuAl₂, and in an earlier test by 38 in VN."}, "notes": ["The spectrum is that of independent particles, without local fields or spin–orbit coupling. The free electrons' damping isn't calculated, but taken as 0.1 eV. The transitions between bands are smeared by 0.1 eV, and their lifetimes, which would smooth peaks and dips, are left out.", "A reflectance is a flat surface's at normal incidence, and the colour is that of its mirror reflection in daylight. They and ε are means over polarisations. The film is free-standing and has that mean ε, and the sunlight is AM1.5G. The sphere is far smaller than the wavelength, and a value for a range is a mean over photon energy.", "The lowest plasmon is taken as the first energy at which ε₁ rises through zero with an ε₂ under 2, or under 5 if that zero is sharp. The strongest peak of energy loss can lie far higher. Over 8 eV ε₁ often grazes zero, so the plasmon can be many eV wide, and another zero could have counted. Its energy hasn't been tested against measurement."], "structure": {"cell": {"a": 3.655, "b": 14.762, "c": 8.522}, "sites": [["Hf", "2a", 0, 0, 0], ["Hf", "4d", 0, 0.1242, 0.411], ["Hf", "4d", 0, 0.3241, 0.6203], ["Hf", "4d", 0, 0.3446, 0.2295], ["Sb", "2a", 0, 0, 0.6677], ["Sb", "2b", 0, 0.5, 0.7683], ["As", "4d", 0, 0.2421, 0.92]], "relaxed_in": "r²SCAN", "starting_structure": "a calculated one from the Alexandria database"}, "values": {"unscreened_plasma_energy_of_free_electrons_eV": 2.89, "least_unscreened_plasma_energy_over_polarisations_eV": 2.35, "polarisation_of_plasmon_and_onset": "along a", "lowest_plasmon_eV": 18.48, "interband_onset_eV": null, "reflectance_percent": {"450 nm": 45, "550 nm": 47, "633 nm": 51, "650 nm": 51}, "permittivity_at_633_nm": {"ε1": 3.3, "ε2": 20}, "interband_ε2": {"0.5 eV": 50, "0.75 eV": 38, "1 eV": 24, "1.25 eV": 22, "1.5 eV": 23, "2 eV": 19, "3 eV": 14, "5 eV": 9.3}, "colour_CIELAB": {"L*": 75, "a*": 2, "b*": 3, "C*": 4}, "sunlight_absorbed_by_an_opaque_piece_percent": 48, "daylight_through_a_10_nm_film_percent": 27, "width_of_hyperbolic_range_eV": 0.0, "absorption_of_a_small_sphere_in_water_um2_per_um3": {"400 to 700 nm": 14, "700 to 1350 nm": 5.2}, "mean_interband_ε2_from_800_to_2500_nm": 30}, "ground_state": {"method": "r²SCAN", "program": "dft", "energy_above_hull_meV_per_atom": 67, "magnetic_order": "none"}, "notes_on_the_results": {"notes": ["The free electrons' plasma energy is 2.89 eV (3.5 along a, 2.4 along b and 2.7 along c). The plasmon is given for light polarised along a, where the crystal conducts best. That polarisation's ε₁ first rises through zero at 1.05 eV, but with an ε₂ of 23 that is too damped to count as a plasmon. The lowest zero that is sharp, or has little loss, is the plasmon at 18.48 eV.", "For light polarised along a, the ε₂ of the transitions between bands is already over 1 at 0.3 eV, the lowest energy that is looked at, so no onset is given. A clear window, in which it stays under 1 just above the plasmon, is looked for only where the plasmon lies under 5 eV.", "At 633 nm, depending on the polarisation, it reflects 50% along a, 51% along b and 52% along c, a contrast of 3 points by the unrounded values.", "The absorption of a small sphere of it in water has no strong, clear peak between 0.5 and 5 eV, but rises to 48 μm² per μm³ by 5 eV. The sphere's plasmon needs ε₁ near −3.5 and a small ε₂.", "From 3.94 eV to 5.06 eV, ε₁ is negative for one polarisation and positive for another, and that is the widest of several such stretches. But to count as hyperbolic it has to be larger in size than ε₂ in both, and no such range is 0.05 eV wide. Within that stretch it comes nearest at 4.12 eV, where ε is 3.6 + 12i along a, −1.2 + 12i along b and 0.58 + 12i along c."]}, "run_times": {"this_property": ["r²SCAN single point with independent-particle optics (11 atoms, 288 k-points, 144-point k-mesh for the optics, 224 bands, k·p interpolation between the k-points): 6.0 min on 4 vCPUs (Intel Xeon)."]}}